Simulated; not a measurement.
{"title": "The residual resistivity of NiSi (MnP type) with Mg on sites of Si, 6.2 for each 100 of all its sites, which is 12% of its Si sites", "composition, at.%": {"Ni": 50.0, "Si": 43.8, "Mg": 6.2}, "the perfect crystal": "NiSi (MnP type), Pnma (62)", "series": ["The residual resistivity of NiSi (MnP type) with Mg on sites of Si", "The residual resistivity of NiSi (MnP type) with defects, about 6 for each 100 of all the crystal's sites", "The residual resistivity of silicides with Mg on sites of Si, about 6 for each 100 of all the crystal's sites"], "method": "The Kubo–Greenwood formula, summed by our own script on the levels and velocities of plane-wave PAW DFT in VASP 6.6.1, in r²SCAN, PBEsol and LDA, all on structures that PBEsol relaxed at 400 eV on 2×2×2 k-points. Each method has one self-consistent run on each cell, on 8 other inequivalent k-points, at 400 eV, with a Gaussian smearing of 0.1 eV and the PBE PAW datasets Mg, Si and Ni. These cells have no spin, since PBEsol, begun with parallel moments, had kept none over 0.15 μB by the end of its relaxation, though its iterations can lose weak ones. A periodic cell conducts perfectly by itself, so each one's conductivity, as a mean over directions, was summed with an added scattering rate η of 0.1 to 0.5 eV (a Lorentzian's half width), and fitted to 1/(ρ + aη) + cη. The result is the cells' mean ρ, and the extrapolation is our own. The atoms are at rest, so it leaves out phonons, as well as grain boundaries, surfaces, spin–orbit coupling and localisation beyond the cell.", "structures found by": "Three supercells of different shapes each had 96 Ni and 96 Si sites. In each, 12 random Si atoms were replaced by Mg. Each cell was shaken and relaxed on the learned potential PET-MAD, and PBEsol then relaxed its atoms and its cell. The disorder is frozen in, and wasn't annealed. We didn't calculate whether the crystal would hold so much, or would hold it in this form, so a real film may instead have other defects, clusters or a second phase.", "our tests": "We compared about 680 of our results with about 3 defects for each 100 sites, in PBEsol, with the dilute limit by another method and program, which they needn't match exactly. In hosts with ample carriers, about 530 defects with no spin gave a median of 0.99 times that limit, with four fifths between 0.78 and 1.22 times, and all between 0.3 and 2.5. Another 70 weak scatterers, whose limit is under 5 µΩ·cm, gave 0.8 to 2.3 times, and 34 that were run with spin 0.2 to 1.9. In semimetals and other hosts with few carriers, 46 gave 0.1 to 3.3 times. That leaves out the cases that we call unresolved and ten whose guests lay in another place, and no larger amount was compared. The functionals share these errors, so their spread is no bound on them.", "lab check": "This method narrowly passed its lab check on crystals. r²SCAN (or PBEsol, for three with moments) was off by a factor of 1.32 on average, where our limit for passing is 1.35, against the measured residual resistivities of 21 crystals with 2 to 26% of vacancies or solutes. It gave 0.6 to 1.3 times the measured value, but 3.5 times for one nitride whose perfect crystal is unstable. It put in the right order all ten pairs that differ only in amount, and whose measured values differ by over 20%. None had interstitials or exchanged atoms, and none was of NiAl, TiN, Ru, Mo, Rh or Ir.", "doubts": ["Some of these results are doubtful; see the notes after them."], "results": {"r²SCAN": {"the residual resistivity, in µΩ·cm": 53.3, "the same from each cell alone, µΩ·cm": [49.8, 56.3, 53.9], "the same from η of 0.2 to 0.6 eV, µΩ·cm": 61.5, "the same for the perfect crystal, which should give zero, µΩ·cm": 0.9, "states at the Fermi level, per eV and atom": 0.22, "the perfect crystal's states there": 0.26}, "PBEsol": {"the residual resistivity, in µΩ·cm": 50.5, "the same from each cell alone, µΩ·cm": [47.1, 52.9, 51.5], "the same from η of 0.2 to 0.6 eV, µΩ·cm": 58.5, "the same for the perfect crystal, which should give zero, µΩ·cm": 1.0, "states at the Fermi level, per eV and atom": 0.24, "the perfect crystal's states there": 0.27}, "LDA": {"the residual resistivity, in µΩ·cm": 50.1, "the same from each cell alone, µΩ·cm": [47.0, 52.1, 51.1], "the same from η of 0.2 to 0.6 eV, µΩ·cm": 58.1, "the same for the perfect crystal, which should give zero, µΩ·cm": 0.9, "states at the Fermi level, per eV and atom": 0.24, "the perfect crystal's states there": 0.27}}, "the methods' range, as % of their mean": 6, "the resistivity over the number of defects for each 100 of all the sites, µΩ·cm": {"r²SCAN": 8.5, "PBEsol": 8.1, "LDA": 8.0}, "each element's rough share of the states at the Fermi level within the atoms' spheres, in r²SCAN, %": {"Ni": 84, "Si": 15, "Mg": 1}, "the relaxed cells, in PBEsol": {"density, g/cm³": 5.93, "the perfect crystal's density, g/cm³": 6.09, "swelling over the perfect crystal with as many sites, % by volume (unsure by 0.5 points or more)": 2.1, "the largest principal strain of any cell against the perfect crystal, at equal volumes, % (unsure by up to 2 points)": 4.0, "rms move of the atoms from their sites, Å": 0.17, "shortest and typical distance from an atom of the first element to the nearest of the second, Å": {"Mg–Mg": [2.8, 3.14], "Mg–Si": [2.56, 2.73], "Mg–Ni": [2.3, 2.46], "Si–Si": [2.5, 2.63], "Si–Ni": [2.17, 2.25], "Ni–Ni": [2.45, 2.58]}}, "the first cell": {"vectors, Å": [[-0.003, 6.406, -11.379], [-10.642, -6.391, -5.683], [-10.637, 6.39, 5.676]], "atoms, Å": [["Mg", -14.35, 8.79, -7.94], ["Mg", -14.95, 4.0, -10.68], ["Mg", -11.65, 5.62, -0.59], ["Mg", -11.5, 5.73, 5.02], ["Mg", -12.29, 7.24, -3.36], ["Mg", -6.29, 8.73, -6.25], ["Mg", -7.01, 4.04, -3.47], ["Mg", -17.67, 0.82, -3.5], ["Mg", -17.56, 4.01, -9.26], ["Mg", -11.73, -4.06, -6.37], ["Mg", -1.66, 0.74, -3.42], ["Mg", -9.0, 2.4, -13.57], ["Si", -15.02, 0.83, -5.21], ["Si", -14.32, 2.33, -2.49], ["Si", -11.59, 2.43, -0.41], ["Si", -12.3, 0.82, -3.32], ["Si", -14.91, 0.89, 0.39], ["Si", -11.72, 8.89, -6.07], ["Si", -12.29, 7.3, -8.87], ["Si", -14.24, 5.68, -8.14], ["Si", -11.56, 5.49, -6.06], ["Si", -12.32, 4.01, -9.09], ["Si", -14.93, 3.97, -5.37], ["Si", -14.19, 5.59, -2.28], ["Si", -12.32, 3.94, -3.16], ["Si", -15.11, 3.83, 0.44], ["Si", -3.7, -0.87, -2.45], ["Si", -12.3, 4.04, 2.49], ["Si", -14.93, 7.16, -5.22], ["Si", -3.74, 2.47, -8.17], ["Si", -11.65, 8.77, -0.34], ["Si", -9.62, -2.41, -5.27], ["Si", -8.97, -0.8, -2.47], ["Si", -6.31, 5.69, -11.72], ["Si", -7.08, -2.4, -3.33], ["Si", -9.67, 0.75, -11.02], ["Si", -8.94, 2.38, -8.13], ["Si", -6.26, 2.39, -6.09], ["Si", -6.95, 0.79, -9.03], ["Si", -9.72, 0.73, -5.33], ["Si", -8.87, 2.31, -2.49], ["Si", -6.33, 2.42, -0.43], ["Si", -6.99, 0.82, -3.26], ["Si", -9.65, 0.83, 0.45], ["Si", -8.86, 8.76, -8.02], ["Si", -7.0, 7.17, -8.84], ["Si", -9.67, 4.04, -10.96], ["Si", -9.03, 5.56, -8.1], ["Si", -6.37, 5.71, -6.04], ["Si", -7.06, 4.01, -8.96], ["Si", -9.57, 3.94, -5.26], ["Si", -9.03, 5.63, -2.32], ["Si", -6.32, 5.53, -0.38], ["Si", -9.67, 3.87, 0.34], ["Si", -8.91, 5.49, 3.27], ["Si", -16.92, 5.64, -11.7], ["Si", -6.95, 4.04, 2.49], ["Si", -9.9, 7.21, -5.16], ["Si", -8.83, 8.89, -2.4], ["Si", -16.99, 2.49, -6.18], ["Si", -7.07, 7.17, -3.16], ["Si", -9.66, 7.2, 0.66], ["Si", -19.49, 2.57, -2.41], ["Si", -16.97, 2.33, -0.53], ["Si", -9.57, 10.4, -5.26], ["Si", -19.63, 5.62, -8.18], ["Si", -16.85, 5.48, -6.04], ["Si", -4.26, 0.75, -5.18], ["Si", -3.61, 2.41, -2.34], ["Si", -4.42, 0.8, 0.53], ["Si", -14.37, 2.46, -13.66], ["Si", -11.55, 2.41, -11.93], ["Si", -12.3, 0.81, -14.77], ["Si", -4.44, 4.07, -11.08], ["Si", -3.55, 5.53, -8.15], ["Si", -11.68, -0.88, -11.83], ["Si", -1.71, 3.99, -8.99], ["Si", -4.47, 4.07, -5.19], ["Si", -14.33, -0.75, -8.12], ["Si", -11.61, -0.83, -6.1], ["Si", -12.33, -2.38, -8.87], ["Si", -15.0, -2.44, -5.24], ["Si", -14.17, -0.76, -2.42], ["Si", -11.61, 5.7, -11.78], ["Si", -12.35, -2.44, -3.28], ["Si", -14.89, 0.83, -11.04], ["Si", -14.22, 2.36, -8.14], ["Si", -11.61, 2.36, -6.16], ["Si", -12.31, 0.74, -8.94], ["Si", -9.71, -5.45, -5.33], ["Si", -6.37, 2.41, -11.94], ["Si", -17.73, 7.18, -8.89], ["Si", -9.71, -2.29, -11.05], ["Si", -8.89, -0.75, -8.18], ["Si", -6.24, -0.76, -6.11], ["Si", -17.6, 3.99, -3.26], ["Ni", -15.84, 0.7, -1.75], ["Ni", -13.3, 2.43, -4.65], ["Ni", -10.66, 2.38, -3.98], ["Ni", -13.22, 0.88, -1.1], ["Ni", -16.0, 7.05, -7.35], ["Ni", -13.27, 2.45, 1.08], ["Ni", -10.61, 2.4, 1.79], ["Ni", -13.15, 7.02, -6.62], ["Ni", -15.79, 4.02, -7.49], ["Ni", -13.24, 5.8, -10.27], ["Ni", -10.69, 5.65, -9.6], ["Ni", -13.2, 4.01, -6.86], ["Ni", -15.92, 3.99, -1.76], ["Ni", -13.35, 5.36, -4.6], ["Ni", -10.64, 5.38, -3.9], ["Ni", -13.38, 3.77, -1.08], ["Ni", -5.46, 4.15, -13.16], ["Ni", -13.55, 5.29, 1.04], ["Ni", -10.55, 5.35, 1.8], ["Ni", -13.26, 10.56, -6.72], ["Ni", -5.29, 0.8, -7.47], ["Ni", -13.52, 8.97, -4.72], ["Ni", -10.62, 8.99, -3.91], ["Ni", -13.4, 7.42, -1.05], ["Ni", -10.68, 4.18, -13.12], ["Ni", -8.01, -0.71, -4.64], ["Ni", -5.43, -0.81, -3.94], ["Ni", -7.93, 4.25, -12.39], ["Ni", -10.59, 0.75, -7.49], ["Ni", -8.02, 2.4, -10.36], ["Ni", -5.42, 2.48, -9.67], ["Ni", -7.91, 0.78, -6.83], ["Ni", -10.59, 0.84, -1.79], ["Ni", -8.08, 2.17, -4.72], ["Ni", -5.28, 2.29, -3.91], ["Ni", -7.95, 0.74, -1.06], ["Ni", -10.63, 7.25, -7.37], ["Ni", -7.97, 2.39, 1.14], ["Ni", -5.39, 2.41, 1.85], ["Ni", -8.14, 7.06, -6.75], ["Ni", -10.63, 3.94, -7.5], ["Ni", -8.05, 5.66, -10.24], ["Ni", -5.4, 5.53, -9.6], ["Ni", -7.92, 4.0, -6.76], ["Ni", -10.47, 3.77, -1.85], ["Ni", -8.18, 5.83, -4.63], ["Ni", -5.31, 5.81, -3.94], ["Ni", -7.96, 3.94, -1.08], ["Ni", -10.5, 10.19, -7.48], ["Ni", -8.09, 5.33, 1.03], ["Ni", -15.89, -0.86, -3.96], ["Ni", -7.92, 10.5, -6.71], ["Ni", -10.39, 7.48, -1.67], ["Ni", -8.18, 8.53, -4.6], ["Ni", -15.93, 2.03, -9.48], ["Ni", -7.94, 7.18, -0.94], ["Ni", -20.82, 0.89, -2.06], ["Ni", -18.73, 2.67, -4.7], ["Ni", -15.93, 2.55, -3.99], ["Ni", -18.54, 0.78, -1.1], ["Ni", -10.63, 10.32, -1.78], ["Ni", -18.8, 5.84, -10.39], ["Ni", -15.96, 5.98, -9.56], ["Ni", -18.59, 4.16, -6.79], ["Ni", -5.36, 0.81, -1.73], ["Ni", -2.8, 2.64, -4.61], ["Ni", -10.61, -3.74, -9.58], ["Ni", -2.94, 0.68, -1.06], ["Ni", -5.14, 6.96, -7.54], ["Ni", -13.46, -3.99, -4.52], ["Ni", -10.72, -3.91, -3.95], ["Ni", -13.22, 0.79, -12.52], ["Ni", -5.34, 4.11, -7.42], ["Ni", -2.76, 5.58, -10.28], ["Ni", -10.68, -0.84, -15.3], ["Ni", -2.71, 3.95, -6.76], ["Ni", -5.24, 3.99, -1.71], ["Ni", -13.34, -0.84, -10.29], ["Ni", -10.69, -0.78, -9.64], ["Ni", -13.35, -2.21, -6.75], ["Ni", -15.85, 4.27, -13.2], ["Ni", -13.32, -0.81, -4.6], ["Ni", -10.7, -0.83, -3.93], ["Ni", -13.18, 4.03, -12.48], ["Ni", -15.96, 0.77, -7.36], ["Ni", -13.17, 2.27, -10.33], ["Ni", -10.64, 2.36, -9.67], ["Ni", -13.28, 0.76, -6.74], ["Ni", -10.72, 0.66, -13.16], ["Ni", -8.01, -4.04, -4.65], ["Ni", -16.16, 2.28, 1.72], ["Ni", -7.87, 0.55, -12.36], ["Ni", -10.5, -2.21, -7.5], ["Ni", -7.98, -0.85, -10.28], ["Ni", -15.9, 5.51, -3.89], ["Ni", -7.88, -2.26, -6.73]]}, "notes_on_the_results": {"doubts": ["A cell changed its shape by 4%, which a film's surroundings might not allow."]}, "run_times": ["relaxations with the learned potential PET-MAD, and not DFT, 4 runs (192 atoms): 35 to 1,543 s each on 4 vCPUs (AMD EPYC).", "PBEsol test for moments, in VASP, 4 runs (192 atoms): 892 to 1,430 s each on 32 vCPUs (AMD EPYC, Intel Xeon).", "PBEsol relaxation, in VASP, 5 runs (192 atoms): 495 to 4,523 s each on 32 vCPUs (AMD EPYC, Intel Xeon).", "r²SCAN single point with optical matrix elements, in VASP, 6 runs (192 atoms): 1,381 to 3,466 s each on 32 vCPUs (AMD EPYC, Intel Xeon).", "PBEsol single point with optical matrix elements, in VASP, 6 runs (192 atoms): 1,241 to 4,308 s each on 32 vCPUs (AMD EPYC).", "LDA single point with optical matrix elements, in VASP, 6 runs (192 atoms): 884 to 2,398 s each on 32 vCPUs (AMD EPYC, Intel Xeon)."]}